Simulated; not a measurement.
{"formula": "BaPdPtO6", "space_group": "P312", "property": "band gap and magnetic moments under pressure", "method": {"name": "r²SCAN, from cells of slightly less and more volume with the shape and atoms relaxed, at 0 K", "program": "dft", "known_error": "In our tests of r²SCAN on nine mostly stiff crystals without moments, the gap's dE/d ln V was on average 1.0 eV from the measured one and its dE/dP 7 meV per GPa, though a soft crystal's error per GPa can be many times that, and those tests say nothing of a magnet's slopes."}, "notes": ["The remaining notes are on the crystal's structure and ground state.", "With spin–orbit coupling a gap in r²SCAN is usually too narrow, so it needn't be nearer the real one than the gap without.", "The magnetic orders were compared without spin–orbit coupling, which is strong on Pt, and can change which is lowest.", "r²SCAN can choose the wrong magnetic order, or give one to a crystal that really has none."], "caution": "Some of these results are doubtful; see the notes after them.", "structure": {"cell": {"a": 5.233, "c": 5.756}, "sites": [["Ba", "1a", 0, 0, 0], ["Pd", "1d", "1/3", "2/3", 0.5], ["Pt", "1f", "2/3", "1/3", 0.5], ["O", "6l", 0.3798, 0.0034, 0.6896]], "relaxed_in": "r²SCAN", "starting_structure": "a calculated one from the Alexandria database"}, "values": {"gap_slope_with_pressure_meV_per_GPa": -2.4, "gap_slope_with_log_volume_eV": 0.22, "least_direct_gap_slope_with_log_volume_eV": 0.08, "log_moment_slope_with_log_volume": 0.31, "hydrostatic_bulk_modulus_GPa": 89.1}, "ground_state": {"method": "r²SCAN", "program": "dft", "energy_above_hull_meV_per_atom": 85, "band_gap_eV": 0.26, "band_gap_with_spin_orbit_eV": 0.0, "magnetic_order": "antiferromagnetic"}, "notes_on_the_results": {"notes": ["With 1% less and more volume (steps of 0.01 in ln V), and the shape and atoms relaxed, in the same magnetic order, the pressure changes by +0.91 and −0.88 GPa, which is a bulk modulus of 89.1 GPa. Each 1% of volume changes a by 0.20% and c by 0.60%.", "The r²SCAN gap changes by −2 meV when squeezed and by +3 meV when stretched, so dE/d ln V is 0.22 eV and dE/dP is −2.4 meV per GPa.", "The least direct gap changes by −1 meV when squeezed and by +1 meV when stretched, so its dE/d ln V is 0.08 eV and its dE/dP is −0.9 meV per GPa.", "The integral of the spin density's size, which is 0.22 μB per atom, changes by −0.32% when squeezed and by +0.30% when stretched, so d ln m/d ln V is 0.31.", "A slope of under 1 eV in the volume is within the method's error, so even its sign is unsure.", "Spin–orbit coupling closes the gap in r²SCAN, so these values, which leave it out, may be far off.", "The remaining notes are on the crystal's structure and ground state.", "Without a U, the gap in r²SCAN of a compound with moments on an open d shell can be several times too narrow."]}, "run_times": {"this_property": ["r²SCAN relaxation in a fixed cell, 5 runs (18 atoms, 196 k-points, spin-polarised): from 19 s (2 steps) to 28 s (4 steps) on 16 vCPUs, summing to 1.9 min.", "r²SCAN single point with band energies, 3 runs (18 atoms, 196 k-points, bands at 71 k-points, spin-polarised): 16 to 34 s each on 16 vCPUs (AMD EPYC), summing to 78 s.", "Together these used 51 vCPU-minutes."]}}